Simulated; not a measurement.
{"formula": "Hf3Pd4In", "space_group": "P4/mmm", "property": "electric field gradients and quadrupole couplings", "method": {"name": "r²SCAN", "program": "our DFT code", "known_error": "In our tests on 74 crystals, 83 quadrupole couplings of various elements lay typically 10% from the measured ones, and within 25% four times in five, though small ones can be far off."}, "notes": ["The gradients are for atoms at rest. Vzz is the tensor's principal value of largest size. A coupling is the size of eQVzz/h, for the isotope's tabulated quadrupole moment Q (Stone, IAEA, INDC(NDS)-0833, 2021). A site's number counts its element's sites in the structure's order.", "Spin–orbit coupling is left out, which can move the gradients at and beside Hf and In. In our tests it moved some heavy elements' by next to nothing, and Bi's in Bi₂Se₃ by over half.", "The gradient at Pd is what is left of large parts that cancel. In our repeats of gradients over 0.3 × 10²¹ V/m² that passed our other checks, our DFT code's and VASP's sizes differed by over a quarter at 3 of 36 sites of Pd and 12 of 55 of Pt."], "caution": "Some of these results are doubtful; see the notes after them.", "structure": {"cell": {"a": 4.708, "c": 6.508}, "sites": [["Hf", "1a", 0, 0, 0], ["Hf", "1b", 0, 0, 0.5], ["Hf", "1c", 0.5, 0.5, 0], ["Pd", "4i", 0, 0.5, 0.2368], ["In", "1d", 0.5, 0.5, 0.5]], "relaxed_in": "r²SCAN", "starting_structure": "a calculated one from the Alexandria database"}, "values": {"sites": {"Hf1": {"Vzz_1e21_V_per_m2": null}, "Hf2": {"Vzz_1e21_V_per_m2": -12.6, "asymmetry": 0.0, "isotope": "177Hf", "quadrupole_coupling_size_MHz": 1029, "highest_NQR_line_MHz": 220}, "Hf3": {"Vzz_1e21_V_per_m2": 13.1, "asymmetry": 0.0, "isotope": "177Hf", "quadrupole_coupling_size_MHz": 1065, "highest_NQR_line_MHz": 228}, "Pd": {"Vzz_1e21_V_per_m2": 1.58, "asymmetry": 0.08, "isotope": "105Pd", "quadrupole_coupling_size_MHz": 25.1, "highest_NQR_line_MHz": 7.53}, "In": {"Vzz_1e21_V_per_m2": 0.45, "asymmetry": 0.0, "Vzz_axis": "along c (towards a neighbouring Hf)", "isotope": "115In", "quadrupole_coupling_size_MHz": 8.44, "highest_NQR_line_MHz": 1.41}}}, "ground_state": {"method": "r²SCAN", "program": "our DFT code", "energy_above_hull_meV_per_atom": 103, "magnetic_order": "none"}, "notes_on_the_results": {"notes": ["In 10²¹ V/m², Vzz comes out as −0.09 (asymmetry 0.00) at Hf1. That isn't given as a value, since it changes much with the k-points.", "At In, a coarser mesh of k-points changes the gradient by 16%.", "By Löwdin's projections, In's p orbital along the axis of Vzz holds 0.84 electrons, and the two across it 0.89 each on average. These counts move charge from anions to cations, so they compare only between sites with like neighbours, and to about 0.03 electron. In our tests an imbalance of under 0.2 electron followed the gradient poorly.", "At Hf2, Hf3 and Pd, a coarser mesh of k-points may change the gradient by up to a quarter, or by 0.04 × 10²¹ V/m² where it is small."]}, "run_times": {"this_property": ["Our DFT code, r²SCAN single point with electric field gradients (8 atoms, 2,704 k-points): 23 s on 16 vCPUs (Intel Xeon).", "Our DFT code, r²SCAN single point with electric field gradients (8 atoms, 1,280 k-points): 62 s on 4 vCPUs (Intel Xeon).", "Our DFT code, r²SCAN single point (8 atoms, 640 k-points): 48 s on 4 vCPUs (Intel Xeon).", "Together these used 13 vCPU-minutes."]}}